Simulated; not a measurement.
{"formula": "Cd4TeSe2S", "space_group": "I-42m", "property": "self-trapping of a carrier as a small polaron", "of": {"carrier": "electron"}, "method": {"name": "r²SCAN+rVV10 supercell at one k-point, searched from several distortions in PBEsol, with the carrier's self-interaction avoided by taking its energy from an orbital of the distorted, neutral cell and its forces from a run with a twentieth of it", "program": "VASP 6.6.1, with our DFT code for the permittivities", "known_error": "In 34 cases in oxides and halides, of which only three were free holes, it agreed with measurement on whether a carrier traps itself."}, "notes": ["A starting distortion around a single atom was calculated for Cd, and for no other element.", "The values leave out spin–orbit coupling.", "The remaining notes are on the crystal's structure and ground state.", "Without spin–orbit coupling, a narrow gap in r²SCAN+rVV10 of a compound of Sb, Te, Hg or Tl can be too wide as well as too narrow.", "With spin–orbit coupling a gap in r²SCAN+rVV10 is usually too narrow, so it needn't be nearer the real one than the gap without."], "structure": {"cell": {"a": 6.148, "c": 12.239}, "sites": [["Cd", "8i", 0.2318, 0.2318, 0.6266], ["Te", "2a", 0, 0, 0], ["Se", "4d", 0, 0.5, 0.25], ["S", "2b", 0, 0, 0.5]], "relaxed_in": "r²SCAN+rVV10", "starting_structure": "a calculated one from the Alexandria database"}, "values": {"trapping_energy_eV": 0.0}, "ground_state": {"method": "r²SCAN+rVV10", "program": "our DFT code", "energy_above_hull_meV_per_atom": 11, "magnetic_order": "none"}, "notes_on_the_results": {"notes": ["The supercell has 48 atoms, and its images lie 11.5 Å apart. In that cell, at one mean-value k-point, away from Γ, VASP relaxed two starting distortions with PBEsol, in which none bound the electron, and then the likeliest of them with r²SCAN+rVV10. In r²SCAN+rVV10, at that k-point, the undistorted cell's lowest empty orbital is 44% on Cd, 30% on Se, 14% on Te and 12% on S, counting only what lies within spheres about the atoms, which would miss much of it if it is s-like.", "No self-trapped electron was found. From the likeliest starting structure it spread too far to count as localised in both functionals, even when the forces that it exerts on the atoms were artificially increased. So the trapping energy is given as 0. A large polaron, wider than the cell, isn't ruled out."]}, "run_times": {"this_property": ["Our DFT code, r²SCAN single point, 2 runs (8 atoms): 5 s (36 k-points) and 15 s (200 k-points) on 4 vCPUs (AMD EPYC).", "Our DFT code, r²SCAN single point with band energies, 2 runs (8 atoms, 36 k-points): 4 s (bands at 3 k-points) and 19 s (bands at 49 k-points) on 4 vCPUs.", "Our DFT code, r²SCAN DFPT Γ-point phonons, permittivity and Born charges with their ground state (8 atoms, 5×5×5 k-mesh, 7×7×7 k-mesh for the density and further k-points of its own for the field's response): 66 s on 16 vCPUs (AMD EPYC)."]}}